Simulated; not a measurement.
{"formula": "Ra3Co2H12", "space_group": "P-3m1", "property": "band gap", "method": {"name": "HSE06, without phonons or spin–orbit coupling, but for the values that name the coupling", "program": "dft", "known_error": "In our tests on eight compounds of Cr, Fe, Co or Ni without moments, HSE06's gap was always wider than the measured one, by 0.5 to 2.3 eV, about as much as it lay above plain r²SCAN's."}, "notes": ["If this gap lies between the filled and the empty d levels of Co, HSE06 may overstate it, since in pyrite it sets such levels over 1 eV farther apart than GW does (Zhang and Jiang, 2021, Front. Chem. 9, 747972).", "The change that spin–orbit coupling makes to the gap is from HSE06 made self-consistent with it.", "The remaining notes are on the crystal's structure and ground state.", "Nearly all the compounds of Ra from which the hull is built are copies of like elements' compounds, so a missing competing phase is likelier than usual."], "structure": {"cell": {"a": 5.491, "c": 8.814}, "sites": [["Ra", "1a", 0, 0, 0], ["Ra", "2d", "1/3", "2/3", 0.3571], ["Co", "2d", "1/3", "2/3", 0.7621], ["H", "6i", 0.1973, 0.8027, 0.6627], ["H", "6i", 0.4616, 0.5384, 0.8667]], "relaxed_in": "r²SCAN", "starting_structure": "a guess, made by putting other elements into another crystal's structure, with its cell estimated from like compounds, by learned potentials and a fit to DFT's volumes"}, "values": {"band_gap_eV": 4.14, "gap_type": "indirect", "valence_top_at": "H", "conduction_bottom_at": "K", "least_direct_gap_eV": 4.26, "least_direct_gap_at": "K", "band_gap_with_spin_orbit_eV": 4.07, "least_direct_gap_with_spin_orbit_eV": 4.14}, "ground_state": {"method": "r²SCAN", "program": "dft", "energy_above_hull_meV_per_atom": 0, "band_gap_eV": 2.38, "band_gap_with_spin_orbit_eV": 2.39, "magnetic_order": "none"}, "run_times": {"this_property": ["HSE06 single point with band energies (17 atoms, 75 k-points, bands at 5 k-points): 51 s on 16 vCPUs (Intel Xeon).", "HSE06 single point (17 atoms, 18 k-points): 9 s on 16 vCPUs (Intel Xeon).", "HSE06+SOC single point (17 atoms, 18 k-points): 1.9 min on 32 vCPUs (AMD EPYC).", "Together these used 76 vCPU-minutes."]}}